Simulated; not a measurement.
{"material": "amorphous Sn₅₂Zn₄₈ oxide", "family": "amorphous oxide semiconductors", "design": {"base": "Zn", "second": "Sn", "second_percent": 52, "third": null, "third_percent": 0, "fourth": null, "fourth_percent": 0}, "nominal_atomic_percent": {"O": 60.32, "Sn": 20.63, "Zn": 19.05}, "method": "One cell of this glass, which learned potentials quenched from the melt and DFT then relaxed. One cell's values scatter about the glass's. Springs kept the hot anions from pairing. So fast a quench leaves more disorder than a real glass has, and the composition may really crystallise or unmix. VASP then calculated the cells in r²SCAN+rVV10 at one k-point, without spin. A cell counts as relaxed if no force is over 0.15 eV/Å. A learned potential proposes how the ions follow a strain or a field, and directions in which it slides are pinned. That can leave one cell's modulus a fifth too high. The moduli are Voigt's averages, an upper bound. Neighbours are counted within 1.32 times the cation's usual distance to its three nearest anions, and their means are over the cations. The mean bond length averages each kind of bond's median. The formation energy is from the elements' crystals and molecules, whose runs had their own cutoff and k-meshes, with no correction. The electrons' responses are plain r²SCAN's. The spectrum is of independent electrons on a finer mesh, with the empty bands raised by HSE06's shift. Tauc's line is fitted where α is 30,000 to 200,000 per cm, and no gap is given where it ends well below the cells' lowest transitions. The index is at 633 nm, from ε∞ in a finite field, with that spectrum's dispersion.", "check_against_measurements": {"summary": "Against measurements on dense films and bulk glasses of oxides and oxynitrides, this method's mean error, and its root-mean-square error in a change, were: density 1% low and 5% (45 cases); Young's modulus 18% low and 21% (29 cases); index 1% high and 3% (34 cases); dielectric constant κ 3% low and 37% (76 cases); Tauc gap 13% low and 23% (31 cases, and 1 with no value). Over amorphous materials of all sorts, they were 1% high and 2% for 50 bond lengths, and 1% high and 13% for 53 coordination numbers. No formation energy or thermal conductivity was compared.", "properties": {"density": {"bar": "met", "least_change_taken_as_resolved": "12%"}, "Young's modulus": {"bar": "missed, with an error in a change of 21% (23% among films), against a bar of 11% and 64% for predicting no change", "least_change_taken_as_resolved": "26%"}, "refractive index": {"bar": "missed, with an error in a change of 4.1% among films, against a bar of 3.5% and 19% for predicting no change", "least_change_taken_as_resolved": "7%"}, "dielectric constant κ": {"bar": "missed, with an error in a change of 37% (45% among films), against a bar of 15% and 90% for predicting no change", "least_change_taken_as_resolved": "57%"}, "mean bond length": {"bar": "missed, with an error in a change of 2.7% among films, against a bar of 2% and 22% for predicting no change", "least_change_taken_as_resolved": "4%"}, "mean coordination number": {"bar": "missed, with an error in a change of 13% (15% among films), against a bar of 10% and 69% for predicting no change", "least_change_taken_as_resolved": "17%"}}}, "atoms_in_the_cell": {"O": 61, "Sn": 21, "Zn": 19}, "density_g_per_cm3": 6.242, "youngs_modulus_gpa": 133.829, "mean_coordination": 5.225, "mean_bond_length_angstrom": 2.041, "formation_energy_ev_per_atom": -1.709, "bulk_modulus_gpa": 120.548, "shear_modulus_gpa": 50.887, "failures": [], "structure_from_the_learned_potential": {"cubic_cell_side_angstrom": 10.8, "positions_angstrom": {"O": [[6.481, 3.216, 8.355], [1.834, 0.218, 2.487], [4.778, 3.44, 5.761], [8.002, 10.536, 1.747], [3.281, 7.562, 5.557], [5.018, 4.572, 0.723], [9.256, 5.082, 7.592], [4.104, 6.949, 1.944], [2.089, 3.929, 0.155], [9.848, 0.09, 4.056], [10.677, 1.344, 0.904], [1.226, 4.781, 7.677], [7.129, 4.214, 2.461], [8.434, 0.672, 9.905], [0.892, 1.73, 6.363], [0.773, 7.462, 7.513], [3.365, 6.306, 7.808], [2.034, 8.746, 1.137], [10.328, 9.267, 0.107], [7.56, 6.988, 2.118], [2.207, 6.711, 10.485], [7.638, 8.934, 10.459], [3.525, 1.502, 8.361], [1.544, 5.735, 2.455], [7.356, 4.857, 5.2], [9.595, 4.838, 3.005], [3.18, 1.174, 4.494], [4.005, 1.814, 1.295], [0.171, 6.324, 5.255], [6.719, 1.837, 0.63], [1.087, 9.841, 5.001], [8.701, 2.104, 2.787], [7.096, 9.562, 4.362], [4.343, 4.042, 3.176], [8.284, 10.467, 7.533], [3.496, 9.072, 9.29], [6.27, 6.04, 7.861], [5.62, 8.885, 7.2], [0.302, 10.126, 8.441], [9.306, 3.558, 0.225], [7.591, 1.933, 5.13], [5.364, 7.1, 10.324], [10.28, 8.114, 2.575], [0.639, 2.544, 8.878], [3.981, 3.948, 9.132], [1.215, 2.805, 3.513], [5.886, 0.291, 9.33], [10.039, 6.309, 0.35], [8.892, 2.619, 7.944], [5.667, 6.831, 4.822], [5.766, 1.283, 3.232], [2.727, 10.172, 7.137], [8.79, 7.988, 5.491], [2.287, 4.774, 5.053], [7.51, 5.425, 10.333], [4.158, 9.545, 3.871], [10.088, 3.669, 5.265], [2.076, 0.602, 10.178], [8.8, 7.852, 8.39], [5.747, 0.795, 6.844], [4.816, 9.819, 1.123]], "Sn": [[4.95, 7.08, 6.772], [0.583, 4.69, 3.94], [4.507, 10.436, 8.048], [1.551, 0.887, 8.134], [10.603, 3.327, 7.174], [8.745, 1.686, 0.853], [6.513, 10.526, 0.315], [9.265, 9.677, 9.17], [1.003, 10.499, 0.757], [7.33, 1.343, 8.112], [9.731, 6.9, 6.877], [0.737, 7.166, 1.287], [1.918, 6.254, 6.328], [8.38, 3.567, 4.127], [7.904, 0.449, 3.729], [2.398, 5.107, 9.299], [5.564, 2.989, 1.879], [0.952, 0.941, 4.316], [8.605, 5.301, 1.302], [3.893, 0.317, 2.708], [3.793, 8.129, 0.239]], "Zn": [[5.502, 4.848, 4.543], [4.234, 7.674, 3.69], [5.545, 1.727, 5.167], [10.336, 8.944, 4.327], [2.909, 9.603, 5.294], [7.361, 9.387, 6.267], [3.148, 3.116, 4.504], [3.228, 4.977, 1.715], [1.792, 8.784, 8.387], [4.566, 2.97, 7.571], [7.268, 4.506, 7.046], [5.874, 6.31, 1.31], [5.618, 4.914, 9.636], [7.166, 7.251, 9.405], [0.474, 2.955, 0.013], [8.534, 4.113, 9.273], [8.789, 8.605, 1.383], [3.29, 2.247, 10.332], [7.44, 7.549, 4.053]]}}, "structure_relaxed_by_dft": {"cubic_cell_side_angstrom": 10.781, "positions_angstrom": {"O": [[6.473, 3.204, 8.338], [1.837, 0.228, 2.49], [4.778, 3.458, 5.754], [7.986, 10.518, 1.753], [3.267, 7.558, 5.538], [5.008, 4.56, 0.713], [9.234, 5.057, 7.573], [4.089, 6.924, 1.942], [2.081, 3.938, 0.159], [9.82, 0.085, 4.059], [10.663, 1.338, 0.909], [1.224, 4.77, 7.65], [7.12, 4.203, 2.45], [8.431, 0.671, 9.89], [0.889, 1.716, 6.35], [0.764, 7.445, 7.51], [3.354, 6.304, 7.795], [2.041, 8.739, 1.153], [10.321, 9.245, 0.116], [7.551, 6.972, 2.114], [2.185, 6.724, 10.447], [7.617, 8.92, 10.443], [3.524, 1.502, 8.335], [1.526, 5.737, 2.444], [7.358, 4.878, 5.176], [9.585, 4.825, 2.986], [3.2, 1.165, 4.508], [4.0, 1.806, 1.288], [0.162, 6.322, 5.238], [6.708, 1.837, 0.625], [1.092, 9.815, 4.988], [8.689, 2.099, 2.79], [7.076, 9.541, 4.351], [4.334, 4.029, 3.167], [8.277, 10.438, 7.519], [3.506, 9.057, 9.285], [6.255, 6.027, 7.84], [5.613, 8.859, 7.206], [0.301, 10.106, 8.441], [9.292, 3.55, 0.231], [7.575, 1.946, 5.141], [5.358, 7.08, 10.313], [10.256, 8.091, 2.584], [0.648, 2.542, 8.865], [3.964, 3.95, 9.108], [1.219, 2.8, 3.508], [5.883, 0.294, 9.312], [10.026, 6.3, 0.334], [8.892, 2.59, 7.93], [5.658, 6.828, 4.818], [5.77, 1.284, 3.223], [2.719, 10.141, 7.135], [8.767, 7.967, 5.49], [2.293, 4.783, 5.034], [7.502, 5.416, 10.306], [4.167, 9.519, 3.852], [10.079, 3.658, 5.249], [2.088, 0.597, 10.16], [8.787, 7.83, 8.384], [5.746, 0.772, 6.819], [4.802, 9.807, 1.121]], "Sn": [[4.937, 7.068, 6.756], [0.583, 4.69, 3.927], [4.503, 10.416, 8.035], [1.553, 0.879, 8.121], [10.588, 3.315, 7.16], [8.733, 1.678, 0.858], [6.5, 10.513, 0.317], [9.247, 9.656, 9.164], [1.012, 10.486, 0.757], [7.322, 1.334, 8.084], [9.709, 6.879, 6.874], [0.728, 7.173, 1.276], [1.91, 6.255, 6.312], [8.368, 3.568, 4.118], [7.877, 0.456, 3.737], [2.383, 5.107, 9.28], [5.555, 2.987, 1.867], [0.936, 0.936, 4.311], [8.592, 5.295, 1.288], [3.895, 0.317, 2.706], [3.792, 8.115, 0.246]], "Zn": [[5.492, 4.855, 4.518], [4.197, 7.645, 3.686], [5.507, 1.726, 5.16], [10.314, 8.913, 4.342], [2.924, 9.608, 5.285], [7.346, 9.357, 6.257], [3.135, 3.113, 4.495], [3.211, 4.963, 1.714], [1.792, 8.751, 8.401], [4.554, 2.975, 7.554], [7.236, 4.494, 7.016], [5.864, 6.284, 1.32], [5.604, 4.922, 9.614], [7.149, 7.241, 9.382], [0.47, 2.959, 0.024], [8.519, 4.093, 9.251], [8.764, 8.598, 1.395], [3.296, 2.253, 10.309], [7.426, 7.529, 4.043]]}}, "run_times": ["melt and quench on the learned potential PET-MAD-S 1.6, 3 runs (101 atoms): 8,830 to 10,405 s each on 4 vCPUs (AMD EPYC).", "r²SCAN+rVV10 relaxation in VASP, 6 runs (98 to 101 atoms): 777 to 1,777 s each on 16 vCPUs (AMD EPYC, Intel Xeon).", "r²SCAN response to a field in VASP, 4 runs (98 to 101 atoms): 1,557 to 4,742 s each on 16 vCPUs (AMD EPYC, Intel Xeon).", "r²SCAN+rVV10 force constants in VASP, 4 runs (98 to 101 atoms): 1,703 to 3,059 s each on 16 vCPUs (AMD EPYC).", "r²SCAN+rVV10 elastic constants in VASP, 6 runs (98 to 101 atoms): 2,300 to 4,929 s each on 16 vCPUs (AMD EPYC, Intel Xeon).", "HSE06 levels in VASP, 4 runs (98 to 101 atoms): 225 to 422 s each on 16 vCPUs (AMD EPYC, Intel Xeon).", "r²SCAN optical spectrum in VASP, 4 runs (98 to 101 atoms): 1,175 to 1,969 s each on 16 vCPUs (AMD EPYC, Intel Xeon).", "melt and quench on the learned potential PET-MAD-S 1.6 (with VASP's single points, to correct its pressure), 3 runs (98 to 101 atoms): 1,835 to 6,668 s each on 16 vCPUs (AMD EPYC, Intel Xeon)."]}